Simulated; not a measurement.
{"formula": "Y3Ag2In9", "space_group": "Immm", "property": "relaxed structure and formation energy", "method": {"name": "r²SCAN", "program": "dft", "known_error": "On alloys and other crystals with few anions or none in our tests, it missed measured formation enthalpies by 0.05 eV per atom and volumes by 1.5% on average. Its competing phases and elements may have used any of our builds. Put on one zero, their energies agreed within 0.13 meV per atom in nine of ten, but about one magnetic run in fifty ended in another state."}, "notes": ["The hull is built from a list of measured and predicted phases of these elements, in the same method. Most of those were relaxed by a learned potential and then loosely by DFT, which in a few left the potential's cell as it was.", "In our tests the cohesive energies of 22 transition metals missed by 0.4 eV per atom on average, and a compound carries its elements' errors in proportion.", "The states at the Fermi level are averaged over about 0.1 eV.", "A label such as Y1 counts that element's sites, in the structure's order.", "The formation energy is relative to hcp Y (ferromagnetic in r²SCAN, unlike the real metal; the moments lower that metal by about 40 meV per Y atom), fcc Ag and tetragonal In.", "Our list of phases has no other structure of this formula, so none was compared."], "values": {"formation_energy_eV_per_atom": -0.37, "energy_above_hull_meV_per_atom": 83, "cohesive_energy_eV_per_atom": 3.21, "band_gap_eV": 0.0, "states_at_fermi_level_per_eV_per_atom": 0.4, "unenhanced_sommerfeld_coefficient_mJ_per_K2_per_mol_of_atoms": 0.94, "density_g_per_cm3": 7.45, "volume_Å3_per_atom": 24.12, "magnetic_order": "none", "dimensions_of_bonding": 3, "is_polar": false, "nearest_neighbours_Å": {"In–In": 2.82, "Ag–In": 2.88, "Y–Ag": 3.28, "Y–In": 3.32}, "neighbours": {"Y1": "12 In (8 at 3.32 and 4 at 3.72 Å)", "Y2": "2 Ag at 3.28 Å and 12 In (10 at 3.34 to 3.42 and 2 at 3.98 Å)", "Ag": "8 In (2 at 2.88, 4 at 2.91 and 2 at 3.14 Å) and 2 Y at 3.28 Å", "In1": "4 In at 3.03 Å, 4 Ag at 3.14 Å and 4 Y at 3.34 Å [cuboctahedron]", "In2": "2 Ag at 2.91 Å, 4 In (2 at 2.92, 1 at 2.96 and 1 at 3.03 Å) and 4 Y (2 at 3.38, 1 at 3.72 and 1 at 3.98 Å) [3 more In at 3.64 to 3.80 Å]", "In3": "4 In (1 at 2.82, 2 at 2.92 and 1 at 2.96 Å), 1 Ag at 2.88 Å and 4 Y (2 at 3.32 and 2 at 3.42 Å)"}, "lowest_mixture_of_other_formulas": [{"formula": "YIn3", "space_group": "Pm-3m", "share_of_atoms": 0.821, "formation_energy_eV_per_atom": -0.528, "structure_is_from": "the Materials Project"}, {"formula": "Ag7In", "space_group": "Fm-3m", "share_of_atoms": 0.143, "formation_energy_eV_per_atom": -0.032, "structure_is_from": "Alexandria"}, {"formula": "YAg2In", "space_group": "Fm-3m", "share_of_atoms": 0.036, "formation_energy_eV_per_atom": -0.41, "structure_is_from": "the Materials Project"}], "energy_above_that_mixture_meV_per_atom": 83}, "structure": {"cell": {"a": 4.526, "b": 11.341, "c": 13.158}, "sites": [["Y", "2a", 0, 0, 0], ["Y", "4i", 0, 0, 0.3131], ["Ag", "4h", 0, 0.1918, 0.5], ["In", "2d", 0.5, 0, 0.5], ["In", "8l", 0, 0.2859, 0.1382], ["In", "8l", 0, 0.3755, 0.3493]], "relaxed_in": "r²SCAN", "before_relaxation": {"source": "a guess, made by putting other elements into a known structure and scaling its cell", "space_group": "Immm", "cell": {"a": 4.611, "b": 10.862, "c": 13.348}, "sites": [["Y", "2a", 0, 0, 0], ["Y", "4i", 0, 0, 0.3093], ["Ag", "4h", 0, 0.2092, 0.5], ["In", "2d", 0.5, 0, 0.5], ["In", "8l", 0, 0.2788, 0.1353], ["In", "8l", 0, 0.3728, 0.3393]]}}, "notes_on_the_results": {"notes": ["DFT reaches this structure both by itself and after a learned potential has taken the relaxation's first steps. No distortion of lower symmetry was looked for, except any that an order of spins or orbitals brings, so the crystal may be unstable against one.", "No lower state came from starting with parallel or opposed spins."]}, "run_times": {"relaxation_and_ground_state": ["The learned potential PET-MAD, first guess at the structure, which DFT may not use (14 atoms): 14 s on 4 vCPUs (AMD EPYC).", "r²SCAN single point, 8 runs (14 atoms): from 13 s (96 k-points, light settings) to 40 s (96 k-points, spin-polarised, light settings) on 4 vCPUs (AMD EPYC), summing to 3.5 min.", "r²SCAN single point, 5 runs: from 12 s (14 atoms, 288 k-points) to 20 s (28 atoms, 48 k-points, spin-polarised, light settings) on 16 vCPUs (AMD EPYC), summing to 90 s.", "r²SCAN relaxation, 2 runs (14 atoms): 7 s (48 k-points, 4 steps) and 15 s (135 k-points, 6 steps) on 16 vCPUs (AMD EPYC).", "r²SCAN single point with band energies (14 atoms, 135 k-points, bands at 114 k-points): 19 s on 16 vCPUs (AMD EPYC).", "Together these used 50 vCPU-minutes."]}}